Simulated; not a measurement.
{"formula": "NaAuSn", "space_group": "Pnma", "property": "Seebeck coefficient against doping and temperature", "of": {"carriers": "holes"}, "method": {"name": "Boltzmann equation at a constant relaxation time, on HSE06's bands with spin–orbit coupling, as our own script fitted them to its levels and r²SCAN's", "program": "The DFT code and BoltzTraP2 26.3.1", "known_error": "In our tests on five undoped semimetals at 300 K, it had the wrong sign in two, and missed the measured coefficients by 8 to 79 μV/K, while it gave another, Fe₂VAl, a false gap of about 1 eV. In later tests with the DFT code on ScAs and WSi₂, whose bands overlap by over 1 eV, it had the right signs, and missed their small coefficients by up to 7 μV/K. Our only test on a doped crystal whose bands overlap by over 0.1 eV in r²SCAN was Cu₃SbSe₄, which is really a semiconductor, and there it missed measured coefficients by up to 370 μV/K."}, "notes": ["Each mass is that of one parabolic band with as many holes and the same conductivity or Seebeck coefficient. Those are of the holes alone, and count the undoped crystal's own among them.", "The values without an axis are for grains of all orientations side by side.", "While one sign of carrier conducts, the coefficient depends on how the relaxation time changes with energy, and not on its length. The second set of values has scattering in proportion to the density of states, which in doped crystals missed measurements by more, nearly always falling short, and sometimes had the wrong sign. Among undoped semimetals it had the measured sign in CoSi, NbP, NbAs, TaAs and ScAs, but on r²SCAN's bands not in Fe₂VAl.", "Doping only moves the Fermi level in the static crystal's bands, which is crude at 10²¹ per cm³. Phonon drag and polarons are left out, and whether the crystal can be so doped or so heated isn't calculated."], "caution": "Some of these results are doubtful; see the notes after them.", "values": {"seebeck_coefficient_microvolt_per_K": null}, "structure": {"cell": {"a": 7.513, "b": 4.601, "c": 8.099}, "sites": [["Na", "4c", 0.0155, 0.25, 0.1741], ["Au", "4c", 0.2939, 0.25, 0.8779], ["Sn", "4c", 0.1627, 0.25, 0.5639]], "relaxed_in": "r²SCAN", "starting_structure": "a measured one from the Crystallography Open Database"}, "ground_state": {"method": "r²SCAN", "program": "dft", "energy_above_hull_meV_per_atom": 0, "magnetic_order": "none"}, "notes_on_the_results": {"notes": ["The interpolation misses further points by about 18 meV, which is more than our check allows. So the figures are only a guide, and aren't counted as this crystal's values.", "The bands are r²SCAN's, corrected by a fit to HSE06's own levels at 50 k-points. Near the edges the fit misses a point that is left out of it by about 10 meV, on average.", "The bands have an overlap of 2.19 eV, against an overlap of 1.99 eV in r²SCAN with spin–orbit coupling. A narrow gap or an overlap can change much with the method, and these results with it. HSE06 was made self-consistent on a thin k-mesh, which can widen a narrow gap by about 0.05 eV.", "Within 0.3 eV of their top, the valence bands have maxima at a point near k = (0.21, 0, 0) (2 valleys). Here k is in the reciprocal axes of the conventional cell. Valleys with a barrier of under 15 meV between them count as one.", "BoltzTraP2 interpolated the bands from 715 k-points that symmetry leaves distinct, and misses further points in and around the overlap by about 18 meV.", "If the real crystal has a gap, even HSE06 may leave it too narrow or closed, since the structure was relaxed without one, which can move the bonds that set it.", "The undoped crystal's own electrons and holes change the coefficient by 10 μV/K or more up to 10²⁰ per cm³ at 300 K, up to 10²¹ at 600 K and up to 10²¹ at 900 K, and the second set's often at heavier doping and lower temperature too. Those values hang on the overlap, and on giving electrons and holes the same relaxation time.", "The undoped values hang on the overlap, and the coefficient above all on the assumption that electrons and holes have the same relaxation time. At 900 K the two sets disagree even in its sign, so the bands alone don't settle it.", "The highest power factor is sought among the dopings of 10¹⁷ to 10²¹ per cm³ that give the coefficient the carriers' own sign, and leave the Fermi level within 0.5 eV of the overlap. At 300, 600 and 900 K it is still rising at one of those limits. At 300, 600 and 900 K its coefficient is under 100 μV/K in size, so the carriers' own conduction of heat would leave a poor thermoelectric.", "The remaining notes are on the crystal's structure and ground state.", "Learned potentials relaxed some other structures of this formula and put them higher, and DFT didn't calculate them, so one may still be lower."]}, "run_times": {"this_property": ["r²SCAN+SOC single point with band energies, 13 runs (12 atoms, 180 k-points): from 20 s (bands at 36 k-points) to 2.0 min (bands at 84 k-points) on 16 vCPUs, summing to 14 min.", "Gaussian-process model of a hybrid's correction to the bands, 4 runs: 1 to 2 s each on 4 vCPUs (AMD EPYC), summing to 7 s.", "HSE06+SOC single point with band energies, 4 runs (12 atoms, 18 k-points, light settings): from 48 s to 2.6 min (both of those: bands at 9 k-points) on 32 vCPUs, summing to 5.9 min.", "BoltzTraP2, band interpolation and Boltzmann transport (12 atoms, 12 bands, 715 irreducible k-points): 19 s on 4 vCPUs (AMD EPYC).", "BoltzTraP2, band interpolation and search for valleys (12 atoms, 12 bands, 715 irreducible k-points): 16 s on 4 vCPUs (AMD EPYC).", "Together these used 7.0 vCPU-hours."]}}